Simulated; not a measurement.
{"formula": "IrO2", "space_group": "P4_2/mnm", "property": "a structure, formation energy and energy above competing phases from up to four learned potentials", "method": {"name": "a look by learned potentials, starting from the crystal as relaxed in r²SCAN", "program": "UPET 0.3.1; MACE 0.3.16; ASE 3.30", "run_in": "the learned potential PET-MAD", "as_run": ["Learned potentials relaxed the crystal again, with its symmetry kept, so the structure and all values here come from their relaxations and not from DFT's. They give no moments and no gap. This is PET-MAD's structure."], "in_general": "Up to four learned potentials, and not DFT, relax the crystal, its elements and its likeliest competing phases: PET-MAD 1.6 and PET-OMATPES, which learned r²SCAN, and PET-OMat and MACE-MPA-0, which learned PBE. The first that suits it gives the values. None has dispersion or tells magnetic orders apart. For nine in ten dense, nonmagnetic crystals, volume was within 1% of r²SCAN's, and energy above competing phases within 25 meV per atom. ASE relaxes each structure, and our own scripts compare their energies. A gas is taken as a solid, with a fixed correction to r²SCAN's gas in the potentials that learned that functional."}, "notes": ["potential | learned from | space group | volume (Å³ per atom) | formation energy (eV per atom) | height above the lowest mixture (meV per atom)", "Fixed settings of the potentials' relaxations of a crystal and its competing phases, unless a run says otherwise: BFGS moves the atoms and the cell together, in steps of up to 0.15 Å, until the forces are under 0.003 eV/Å or ten energies in a row lie within 0.04 meV per atom. It stops after 300 steps, or fewer in a cell of over 20 atoms, and has then settled only if its energy moved by under 2 meV per atom in the last fifth of those steps."], "structure": {"cell": {"a": 4.487, "c": 3.162}, "sites": [["Ir", "2a", 0, 0, 0], ["O", "4f", 0.3087, 0.3087, 0]], "relaxed_in": "r²SCAN", "starting_structure": "a measured one from the Crystallography Open Database"}, "values": {"volume_in_a_learned_potential_at_its_own_relaxed_structure_in_Å³_per_atom": 10.64, "formation_energy_in_a_learned_potential_at_its_own_relaxed_structures_in_eV_per_atom": -0.946, "energy_above_competing_phases_in_a_learned_potential_at_its_own_relaxed_structures_in_meV_per_atom": -235}, "notes_on_the_results": {"notes": ["Learned potentials relaxed the crystal again, with its symmetry kept, so the structure and all values here come from their relaxations and not from DFT's. They give no moments and no gap. This is PET-MAD's structure.", "Relaxed IrO₂: space group P4_2/mnm, 6 atoms in the primitive cell, 10.64 Å³ per atom, 11.66 g/cm³", "{\"group\": \"P4_2/mnm\", \"cell\": {\"a\": 4.486, \"c\": 3.173}, \"sites\": [[\"Ir\", \"2a\", 0, 0, 0], [\"O\", \"4f\", 0.3083, 0.3083, 0]]}", "Neighbours: Ir has 6 O (2 at 1.96 and 4 at 2.00 Å) [IrO₆ octahedron, angles 75 to 105°]. O has 3 Ir (1 at 1.96 and 2 at 2.00 Å). The shortest Ir–Ir distance is 3.17 Å.", "PET-MAD | r²SCAN | P4_2/mnm | 10.64 | −0.946 | −235", "PET-OMATPES | r²SCAN | P4_2/mnm | 10.77 | −0.866 | −255", "PET-OMat | PBE | P4_2/mnm | 10.97 | −0.776 | −180", "MACE-MPA-0 | PBE | P4_2/mnm | 11.11 | −0.699 | −181", "Each potential's energies are on its own scale. It relaxed the elements too, and the listed phase that was likeliest to compete: one compound of another formula. In PET-MAD the energy above these competing phases is −235 meV per atom, which is the height above the mixture.", "In each potential, the lowest mixture is 93% Ir₂O₅ (from Alexandria, space group C2/c) and 7% elemental Ir (space group Fm-3m), by atoms.", "Relaxing the crystal took 9 steps in PET-MAD, 7 steps in PET-OMATPES (from PET-MAD's result), 8 steps in PET-OMat and 9 steps in MACE-MPA-0."]}, "run_times": {"this_calculation": ["The learned potentials MACE-MPA-0, PET-MAD, PET-OMat and PET-OMATPES, relaxation in each, 6 runs: from 22 s (1 atom) to 48 s (8 atoms) on 4 vCPUs (AMD EPYC), summing to 3.2 min."]}}